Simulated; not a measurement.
{"formula": "SrTe2F11", "space_group": "Ibam", "property": "infrared spectrum", "method": {"name": "r²SCAN, from the harmonic vibrations at Γ and the Born charges, with those charges from Berry phases, and with the electronic permittivity in PBEsol", "program": "dft", "known_error": "In our tests of r²SCAN on 200 measured infrared and Raman lines of 41 crystals, half of the frequencies were within 1.6% and nine in ten within 7%, soft ones worst, but no intensity was compared with a measurement; none of those tests was on a magnet."}, "notes": ["By symmetry, the optical modes are 10Ag + 11B1g + 9B2g + 9B3g, seen in Raman spectra alone; 9B1u + 12B2u + 12B3u, seen in infrared spectra alone; and 9Au, seen in neither.", "Only a few kinds of bond are examined in naming a mode's motion, so it may also stretch others.", "The lines are at their harmonic, transverse frequencies, and a negative one is imaginary. Stability away from Γ wasn't calculated. Intensities are areas, averaged over directions and for a mole of the formula as it's written. A relative one has the largest as 100, and is null where symmetry forbids the line. Brackets give the direction of the field that is absorbed. Only the main shares of the kinetic energy are given.", "The values leave out spin–orbit coupling.", "The remaining notes are on the crystal's structure and ground state.", "r²SCAN can choose the wrong magnetic order, or give one to a crystal that really has none."], "caution": "Some of these results are doubtful; see the notes after them.", "values": {"infrared_active_lines": 33, "strongest_line_cm-1": null}, "structure": {"cell": {"a": 8.895, "b": 10.086, "c": 10.804}, "sites": [["Sr", "4a", 0, 0, 0.25], ["Te", "8j", 0.1592, 0.3229, 0], ["F", "4d", 0.5, 0, 0], ["F", "8j", 0.1704, 0.7137, 0], ["F", "16k", 0.0944, 0.1955, 0.1319], ["F", "16k", 0.2239, 0.0789, 0.3749]], "relaxed_in": "r²SCAN", "starting_structure": "a calculated one from the Alexandria database"}, "ground_state": {"method": "r²SCAN", "program": "dft", "energy_above_hull_meV_per_atom": 92, "magnetic_order": "antiferromagnetic"}, "notes_on_the_results": {"notes": ["HSE06 gave no electronic permittivity. One of its runs stopped before its end. So PBEsol stood in for HSE06. In our tests PBEsol+U's value was 8 to 34% above HSE06's in seven magnets, and 81% in one with a narrow gap, so it doesn't compare well with another crystal's in HSE06. In PBEsol the least direct gap is only 0.27 eV, under our limit of 0.3 eV, below which the response to a field may not be converged. So the spectrum's numbers are only as calculated, and the instability is unsure too. None but the number of lines counts as a value.", "The Born charges, as means over directions and each element's atoms, are 3.20 for Sr, 4.42 for Te and −1.09 for F. A line's dipole needn't follow from the mean Born charges, since their principal values run from −3.36 to 2.98 for F.", "An imaginary frequency means that in r²SCAN the crystal would distort along that vibration. Moving the atoms along the vibration at 288i cm⁻¹ would lower the space group to Ima2.", "The remaining notes are on the crystal's structure and ground state.", "Where a spin is spread over several atoms, as here, the gap in r²SCAN was typically about half of HSE06's in our tests.", "By the formula's charges, its Te has a partly filled s shell, so in the real crystal those ions may split into two valences, and have no moments. In our tests the lowest forms of BaBiO₃, SrBiO₃ and BiO₂ had two Bi sites and no moments."]}, "run_times": {"this_property": ["r²SCAN finite-difference Γ-point phonons with their ground state (56 atoms, 54 k-points, spin-polarised): 3.1 h on 16 vCPUs (AMD EPYC).", "r²SCAN single point with Berry-phase polarisation, 25 runs (56 atoms, 80 k-points, spin-polarised): 30 s to 8.3 min each on 16 vCPUs, summing to 1.7 h.", "HSE06 single point (56 atoms, 12 k-points, spin-polarised): 2.3 min on 16 vCPUs (Intel Xeon).", "HSE06 DFPT permittivity and Born charges with their ground state, unfinished (56 atoms, 12 k-points, spin-polarised): 10 h on 32 vCPUs (Intel Xeon).", "PBEsol single point, 2 runs (56 atoms, spin-polarised): 21 s (3×3×3 k-mesh) and 24 s (54 k-points) on 16 vCPUs (AMD EPYC).", "PBEsol single point with band energies, 2 runs (56 atoms, 54 k-points, spin-polarised): 74 s (bands at 22 k-points) and 3.8 min (bands at 55 k-points) on 16 vCPUs (Intel Xeon).", "PBEsol DFPT permittivity and Born charges with their ground state (56 atoms, 54 k-points, 96-point k-mesh for the field's response in a reduced basis, spin-polarised): 30 min on 32 vCPUs (Intel Xeon).", "Together these used 416 vCPU-hours."]}}